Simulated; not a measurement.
{"formula": "C6H5N2O6Rb", "space_group": "P2_1/c", "property": "refractive index and optical absorption", "method": {"name": "r²SCAN+rVV10 by independent particles, moved to HSE06's gap, without excitons, local fields, phonons or spin–orbit coupling", "program": "dft", "known_error": "In our tests on 54 crystals with direct gaps over 1.2 eV, it missed the refractive index measured below the gap by 3% on average, while Abbe numbers were about a quarter too high, and absorption near the edge was often only half the measured."}, "notes": ["Local fields, which are strong in a molecule or a molecular ion, would lower the index most along its bonds, and can halve the birefringence, though they hardly changed a carbonate's.", "The onsets share the error of HSE06's gap. In our tests on 150 semiconductors to which it gave 1 to 4 eV, HSE06 missed the measured gap by 0.3 eV on average, and was up to about 1 eV too narrow in ionic ones.", "Coordinates of k are in the reciprocal axes of the conventional cell.", "The remaining notes are on the crystal's structure and ground state.", "The gap in r²SCAN+rVV10 is typically 20 to 30% too narrow, by our tests."], "caution": "The crystal's structure or ground state is in some doubt; see the notes after the results.", "values": {"refractive_index_at_long_wavelengths": 1.9, "electronic_permittivity": 3.72, "refractive_index_at_589_nm": 2.08, "refractive_index_at_589_nm_by_polarisation": {"at 32° from c": 1.52, "at 34° from a": 2.06, "along b": 2.64}, "birefringence_at_long_wavelengths": 0.762, "birefringence_at_589_nm": 1.113, "abbe_number": 4.6, "onset_of_direct_absorption_at_1_per_μm_eV": 2.92, "onset_above_band_gap_eV": 0.01, "onset_of_direct_absorption_at_10_per_μm_eV": 2.93, "direct_absorption_at_589_nm_per_μm": 0, "efficiency_of_an_ideal_solar_cell_0.5_μm_thick_by_direct_absorption_percent": 5.6}, "structure": {"cell": {"a": 5.656, "b": 20.705, "c": 7.235, "beta": 91.57}, "sites": [["Rb", "4e", 0.186, 0.0081, 0.2339], ["C", "4e", 0.0143, 0.1445, 0.5339], ["C", "4e", 0.1018, 0.2395, 0.0734], ["C", "4e", 0.1169, 0.7238, 0.5133], ["C", "4e", 0.1641, 0.1972, 0.5941], ["C", "4e", 0.2078, 0.6644, 0.0543], ["C", "4e", 0.2686, 0.7284, 0.0793], ["O", "4e", 0.0636, 0.6157, 0.4589], ["O", "4e", 0.0776, 0.0867, 0.5542], ["O", "4e", 0.3297, 0.0389, 0.8554], ["O", "4e", 0.3599, 0.6452, 0.6362], ["O", "4e", 0.3764, 0.5633, 0.0501], ["O", "4e", 0.4794, 0.1334, 0.2562], ["N", "4e", 0.1834, 0.6583, 0.5366], ["N", "4e", 0.377, 0.6174, 0.1196], ["H", "4e", 0.2172, 0.201, 0.1221], ["H", "4e", 0.2669, 0.0571, 0.7391], ["H", "4e", 0.3314, 0.184, 0.6605], ["H", "4e", 0.4259, 0.0738, 0.9052], ["H", "4e", 0.4362, 0.7409, 0.1451]], "relaxed_in": "r²SCAN+rVV10", "starting_structure": "a measured one from the Crystallography Open Database"}, "ground_state": {"method": "r²SCAN+rVV10", "program": "dft", "energy_above_hull_meV_per_atom": 477, "magnetic_order": "none"}, "notes_on_the_results": {"notes": ["Every transition is moved up by 0.71 eV, which makes the least direct gap 2.92 eV, as in HSE06. That is also its band gap, to within 0.02 eV.", "The transition across r²SCAN+rVV10's least direct gap, at a point near k = (0.45, 0, −0.22), is weak: its Kane energy 2|p|²/m is 0.57 eV, as a mean over polarisations. That is summed over the 2 transitions within about 0.03 eV of the lowest. The first transition at that point whose mean Kane energy is 1 eV or more lies 0.44 eV higher. But absorption is strong just above that gap, so the transition across the least direct gap doesn't describe the edge.", "The polarisations' onsets lie close together: their spread, from where one reaches 1 per μm to where all do, is 0.07 eV.", "Up to 10 eV, the mean ε₂, smoothed by 0.1 eV, has 6 peaks, of which the lowest in energy and the most prominent are 6.4 at 3.0 eV, 6.3 at 3.4 eV, 3.7 at 5.4 eV and 1.4 at 6.5 eV.", "The mean indices, the absorption, its onsets and the efficiency are from n and k averaged over the three principal polarisations, whose permittivities are the eigenvalues of the complex tensor. The electronic permittivity is the mean of those eigenvalues in the static limit, and so needn't be the mean index squared.", "Sunlight (AM1.5G) offers 2.4 mA/cm² above the band gap of 2.91 eV, of which a film 500 nm thick on a mirror, with no reflection at its front, absorbs 2.3. With only the radiative loss of a perfect absorber with that gap, a film's efficiency would be 5.6%.", "At photon energies where a polarisation has a negative ε₁ and an ε₂ under 0.05, it reflects light and hardly absorbs it, so its k counts as zero in the absorption, the onsets and the efficiency.", "The remaining notes are on the crystal's structure and ground state.", "Its volume ends 6% smaller than in the measured structure from which it began."]}, "run_times": {"this_property": ["HSE06 single point with band energies (80 atoms, 8 k-points, bands at 7 k-points): 44 s on 32 vCPUs (AMD EPYC).", "r²SCAN+rVV10 single point with independent-particle optics (80 atoms, 20 k-points, 368 bands, k·p interpolation between the k-points): 43 s on 16 vCPUs (AMD EPYC).", "r²SCAN+rVV10 single point with independent-particle optics (80 atoms, 20 k-points, 1 k-point for the optics, 105 empty bands): 47 s on 16 vCPUs (AMD EPYC).", "Together these used 47 vCPU-minutes."]}}